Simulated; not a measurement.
{"formula": "PtSi", "space_group": "Pnma", "property": "phonon-limited electrical resistivity", "method": {"name": "An attempt at harmonic phonons and their coupling to the electrons by linear response in PBEsol, with spin–orbit coupling", "program": "dft", "known_error": "In our tests on 16 heavy metals it gave 0.6 to 1.3 times the measured resistivities, and typically 0.85 times."}, "notes": ["It's in PBEsol since the DFT code's linear response in r²SCAN doesn't take spin–orbit coupling."], "values": {"resistivity_300K_microohm_cm": null}, "structure": {"cell": {"a": 5.614, "b": 3.609, "c": 5.955}, "sites": [["Pt", "4c", 0.0065, 0.25, 0.194], ["Si", "4c", 0.3219, 0.25, 0.9176]], "relaxed_in": "r²SCAN", "starting_structure": "a measured one from the Crystallography Open Database"}, "measured": ["The measured resistivity is 31 μΩ cm, at an unstated temperature, by four-point probe, on a film (Cleary et al., Journal of the Optical Society of America B, 2010).", "A measured resistivity includes scattering by defects, and in a magnet by spins."], "ground_state": {"method": "r²SCAN", "program": "dft", "energy_above_hull_meV_per_atom": 0, "magnetic_order": "none"}, "notes_on_the_results": {"notes": ["No value is given. In PBEsol it has an imaginary harmonic phonon, of 1.6i meV at Γ, which is small enough to be an error of the meshes or the functional. In that phonon, Pt has 80% of the atoms' mean square displacement and Si 20%. That displacement is 100% along b. Of the mean square motion between Pt and its nearest neighbours (Si), 32% is along the bonds and the rest across them.", "The run wasn't on the structure given, but on the one to which it relaxes again in PBEsol without spin–orbit coupling."]}, "run_times": {"this_property": ["PBEsol single point, 2 runs (8 atoms): 3 s (72 k-points) and 12 s (756 k-points) on 4 vCPUs (AMD EPYC).", "PBEsol relaxation (8 atoms, 320 k-points, 8 steps): 59 s on 4 vCPUs (Intel Xeon).", "PBEsol+SOC DFPT electron–phonon coupling with its ground state, Boltzmann resistivity and Eliashberg equations, stopped early after an imaginary phonon (8 atoms, 324 k-points, 12-point q-mesh): 32 min on 60 vCPUs (Intel Xeon).", "Together these used 32 vCPU-hours."]}}